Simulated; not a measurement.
{"formula": "Li2RuF6", "space_group": "P4_2/mnm", "property": "effective masses", "method": {"name": "r²SCAN without spin–orbit coupling or phonons, as the bare bands' conductivity masses, averaged over each edge's carriers at 300 K", "program": "The DFT code and BoltzTraP2 26.3.1", "known_error": "We have no test on magnets or on bands as narrow as its electrons' and holes', whose masses depend strongly on the functional, and whose real carriers often hop as small polarons."}, "notes": ["A carrier's mass is the harmonic mean over directions.", "The distance to the next band is the least at one k-point, among the states within 0.1 eV of the edge.", "The masses are averaged over magnetic domains.", "The moments are held in their order, which a real crystal may have lost at 300 K. Another order, even of nearly the same energy, can halve or double a heavy mass.", "Values are capped at 50 mₑ. A heavier mass is only rough, and the interpolation's noise can make it far too light.", "The remaining notes are on the crystal's structure and ground state.", "r²SCAN can choose the wrong magnetic order, or give one to a crystal that really has none."], "caution": "Some of these results are doubtful; see the notes after them.", "values": {"electron_mass_mₑ": "over 50", "electron_masses_by_direction_mₑ": {"in the ab plane": "over 50", "along c": "over 50"}, "electron_density_of_states_mass_mₑ": 22, "effective_density_of_conduction_states_at_300_K_per_cm3": 2.6e+21, "distance_to_the_next_conduction_band_of_its_spin_eV": 0.0, "hole_mass_mₑ": "over 50", "hole_masses_by_direction_mₑ": {"in the ab plane": "over 50", "along c": 35}, "hole_density_of_states_mass_mₑ": 23, "effective_density_of_valence_states_at_300_K_per_cm3": 2.8e+21, "distance_to_the_next_valence_band_of_its_spin_eV": 0.0}, "structure": {"cell": {"a": 4.601, "c": 9.136}, "sites": [["Li", "4e", 0, 0, 0.3317], ["Ru", "2a", 0, 0, 0], ["F", "4f", 0.2907, 0.2907, 0], ["F", "8j", 0.3039, 0.3039, 0.3392]], "relaxed_in": "r²SCAN", "starting_structure": "a calculated one from the Materials Project"}, "ground_state": {"method": "r²SCAN", "program": "dft", "energy_above_hull_meV_per_atom": 0, "magnetic_order": "antiferromagnetic"}, "notes_on_the_results": {"notes": ["Electrons: 93 mₑ in the ab plane and 100 along c, with a harmonic mean of 95. Their density-of-states mass, with all bands and valleys, is 22.2 mₑ. At the edge's own wavevector, the next band of its spin lies 0.03 eV higher. Among the states within 0.1 eV of the edge, that vertical distance falls to zero.", "Holes: 97 mₑ in the ab plane and 35.2 along c, with a harmonic mean of 61. Their density-of-states mass, with all bands and valleys, is 23.3 mₑ. At the edge's own wavevector, the next band of its spin lies 0.07 eV lower. Among the states within 0.1 eV of the edge, that vertical distance falls to zero.", "The gap of these bands, 0.78 eV, is well under HSE06's, 2.65, so their edges may be other states than the real ones, or have other shapes.", "The magnetic cell is twice as large as the crystal's primitive cell. That folds the bands, so the next band can be the same one, brought from another wavevector.", "The remaining notes are on the crystal's structure and ground state.", "Without a U, the gap in r²SCAN of a compound with moments on an open d shell can be several times too narrow.", "The ground state leaves out spin–orbit coupling, which is strong on Ru, and can change or remove the moments, and with them the order and any gap."]}, "run_times": {"this_property": ["r²SCAN single point with band energies, 5 runs (36 atoms, 96 k-points, spin-polarised): from 10 s (bands at 1 k-point) to 69 s (bands at 49 k-points) on 16 vCPUs, summing to 3.8 min.", "BoltzTraP2, band interpolation and Boltzmann transport (36 atoms, 12 bands, 45 irreducible k-points): 4 s on 4 vCPUs (Intel Xeon).", "Together these used 61 vCPU-minutes."]}}